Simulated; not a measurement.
{"formula": "Li2PdP2O7", "space_group": "Imma", "property": "relaxed structure and formation energy", "method": {"name": "r²SCAN", "program": "dft", "known_error": "On oxides and halides in our tests, it missed measured formation enthalpies by 0.07 eV per atom and volumes by 1% on average. Its competing phases and elements may have used any of our builds. Put on one zero, their energies agreed within 0.13 meV per atom in nine of ten, but about one magnetic run in fifty ended in another state."}, "notes": ["The hull is built from a list of measured and predicted phases of these elements, in the same method. Most of those were relaxed by a learned potential and then loosely by DFT, which in a few left the potential's cell as it was.", "In our tests the cohesive energies of 22 transition metals missed by 0.4 eV per atom on average, and a compound carries its elements' errors in proportion.", "A label such as O1 counts that element's sites, in the structure's order.", "The formation energy is relative to bcc Li, fcc Pd (ferromagnetic in r²SCAN, unlike the real metal; the moments lower that metal by about 10 meV per Pd atom), black P (measured enthalpies usually start from red P or else from white P, which lies higher) and O₂ molecules.", "A real form can lie above another if it is made at high pressure or temperature. DFT can also misrank two forms, as r²SCAN puts rutile above anatase, and hcp Co above bcc.", "In our tests on compounds of Rh, Ir, Pd, Pt or Au with oxygen or a halogen, the gap in r²SCAN was typically 30 to 50% narrower than HSE06's, which may itself be too wide."], "caution": "Some of these results are doubtful; see the notes after them.", "structure": {"cell": {"a": 6.39, "b": 13.036, "c": 7.176}, "sites": [["Li", "8g", 0.25, 0.0212, 0.25], ["Pd", "4c", 0.25, 0.25, 0.25], ["P", "8h", 0, 0.1399, 0.5549], ["O", "4e", 0, 0.25, 0.6555], ["O", "8h", 0, 0.0585, 0.7019], ["O", "16j", 0.2003, 0.1352, 0.4352]], "relaxed_in": "r²SCAN", "before_relaxation": {"source": "a measured one from the Crystallography Open Database", "space_group": "Imma", "cell": {"a": 7.495, "b": 12.586, "c": 5.812}, "sites": [["Li", "8g", 0.25, 0, 0.25], ["Pd", "4c", 0.25, 0.25, 0.25], ["P", "8h", 0, 0.1364, 0.6087], ["O", "4e", 0, 0.25, 0.7508], ["O", "8h", 0, 0.0517, 0.7985], ["O", "16j", 0.1715, 0.1338, 0.4604]]}}, "values": {"formation_energy_eV_per_atom": -2.146, "energy_above_hull_meV_per_atom": 7, "cohesive_energy_eV_per_atom": 4.97, "band_gap_eV": 1.3, "gap_is_direct": false, "least_direct_gap_eV": 1.32, "density_g_per_cm3": 3.27, "volume_Å3_per_atom": 12.45, "magnetic_order": "none", "dimensions_of_bonding": 3, "is_polar": false, "nearest_neighbours_Å": {"P–O": 1.5, "Li–O": 1.94, "Pd–O": 2.03}, "neighbours": {"Li": "4 O (2 at 1.94 and 2 at 2.02 Å) [LiO₄, with angles of 85, 99, 115 and 130°]", "Pd": "4 O at 2.03 Å [PdO₄ square, angles 85 to 95°]", "P": "4 O (1 at 1.50, 2 at 1.54 and 1 at 1.61 Å)", "O1": "2 P at 1.61 Å (127° apart)", "O2": "1 P at 1.50 Å and 2 Li at 1.94 Å", "O3": "1 P at 1.54 Å, 1 Li at 2.02 Å and 1 Pd at 2.03 Å"}, "shortest_distances_of_other_pairs_Å": {"Li–Pd": 2.98, "Li–Li": 3.19, "Pd–Pd": 3.19}, "lowest_mixture_of_other_formulas": [{"formula": "LiPO3", "space_group": "P2/c", "share_of_atoms": 0.833, "formation_energy_eV_per_atom": -2.458}, {"formula": "PdO", "space_group": "P4_2/mmc", "share_of_atoms": 0.167, "formation_energy_eV_per_atom": -0.586, "structure_is_from": "the Materials Project"}], "energy_above_that_mixture_meV_per_atom": 0}, "measured": ["The calculation began from the structure of COD 1000333 (European Journal of Solid State Inorganic Chemistry 29, 239, 1992).", "Measured: volume 11.42 Å³/atom (diffraction)."], "notes_on_the_results": {"notes": ["DFT reaches this structure both by itself and after a learned potential has taken the relaxation's first steps. No distortion of lower symmetry was looked for, except any that an order of spins or orbitals brings, so the crystal may be unstable against one.", "The crystal's relaxation moved far from the starting structure.", "Its volume ends 9% larger and its cell's c ends 23% longer than in the measured structure from which it began, which is beyond the usual error.", "Through its 4 O, Li shares an edge with 1 Pd, and corners with 2 Li (Li–O–Li 111°) and 4 P. Through its 4 O, Pd shares edges with 2 Li, and corners with 4 P. Through its 4 O, P shares corners with 4 Li, 2 Pd and 1 P (P–O–P 127°).", "The crystal lies 7 meV per atom above another structure of this formula, one built by analogy with a form of Na₂PdP₂O₇, in space group Imma too but with its atoms arranged differently. That structure has a formation energy of −2.153 eV per atom and 11.4 Å³ per atom, and is listed with 24 atoms in its primitive cell. On its own mesh of k-points, that structure's gap is 1.8 eV in r²SCAN.", "No moments survive from a start with parallel spins.", "The band gap is indirect, from Γ to the zone-boundary point k = (0, 0.5, 0.5). The least direct gap lies at the zone-boundary point k = (0, 0.5, 0.5). Here k is in the reciprocal axes of the conventional cell."]}, "run_times": {"relaxation_and_ground_state": ["r²SCAN single point, 3 runs (24 atoms): from 18 s (32 k-points, spin-polarised) to 20 s (128 k-points) on 4 vCPUs (AMD EPYC), summing to 58 s.", "r²SCAN relaxation (24 atoms, 32 k-points, 7 steps): 11 s on 16 vCPUs (AMD EPYC).", "r²SCAN relaxation, 2 runs (24 atoms): 12 s (3×3×3 k-mesh, 2 steps) and 25 s (24 k-points, 9 steps) on 4 vCPUs (AMD EPYC).", "r²SCAN single point with band energies (24 atoms, 32 k-points, bands at 60 k-points): 15 s on 16 vCPUs (AMD EPYC).", "r²SCAN single point with band energies (24 atoms, 32 k-points, bands at 20 k-points): 16 s on 4 vCPUs (AMD EPYC).", "Together these used 14 vCPU-minutes."]}}